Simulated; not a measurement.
{"series": "Core levels after adsorption of single atoms on bare cubic TaN(100), distorted", "what_changes": "the element", "about": "These values are gathered from the members' own records, and the series may have further members that aren't given here. A pair of members is compared in the methods that have both. The methods disagree on it if two put it in opposite orders, each by more than any stated margin, and it's otherwise too close to tell if one is within that margin. Signs are counted likewise. A percentage is null where the mean size is within the margin. Agreement between methods doesn't show that they're right.", "quantities": [{"quantity": "shift from the substrate's own line, of a surface atom that the species has changed, in eV", "methods_and_checks": ["Plane-wave PAW DFT in VASP 6.6.1, as the difference of total energies with and without a core hole, corrected on a surface for the hole's periodic images. Each functional takes the same structure, which r²SCAN+rVV10 in our DFT code relaxed, mostly from a learned potential's proposal. Each element's binding energies are tied to one measured line, so the functionals' agreement on their size shows little, and it's their changes between members that test them. The runs have a frozen core, and on our test molecules r²SCAN's 2p shifts of Al, Si, P and S were on average 6 to 7% larger than all-electron PySCF's, by up to 0.6 eV, and some metals' were off by as large a share or more. A small shift whose initial- and final-state parts nearly cancel can be off by a larger one. A member with unlike atoms of an element gives the sort that its note names. Unless the quantity names an element, that atom can be of another element from one member to the next, as the one that binds comes first. Outside metals each face has its own zero, its vacuum level, so a change of binding energy between faces includes that of their potentials, and spectra wouldn't show it as it stands. Members can differ in their site and coverage, and their own records have the known errors."], "members": [{"member": "H", "note": "4f7/2 of surface Ta bonded to H and 5 N; its own record has a doubt; its sort is unchecked against measurements. Here the slab is probably too thin or too distorted, so Ta's lines may be off by 0.8 eV, which can be most of a shift, and others are less sure.", "r²SCAN": -0.29, "RPBE": -0.36, "PBEsol": -0.4}, {"member": "N", "note": "4f7/2 of surface Ta bonded to 5 N, and to N of the species; its own record has a doubt; its sort is unchecked against measurements. Here the slab is probably too thin or too distorted, so Ta's lines may be off by 0.8 eV, which can be most of a shift, and others are less sure.", "r²SCAN": -0.89, "RPBE": -1.02, "PBEsol": -1.07}, {"member": "O", "note": "4f7/2 of surface Ta bonded to 3 N, and to O of the species; its own record has a doubt; its sort is unchecked against measurements. Here the slab is probably too thin or too distorted, so Ta's lines may be off by 0.8 eV, which can be most of a shift, and others are less sure.", "r²SCAN": 0.24, "RPBE": 0.13, "PBEsol": 0.11}, {"member": "F", "note": "4f7/2 of surface Ta bonded to 5 N, and to F of the species; its own record has a doubt; its sort is unchecked against measurements. Here the slab is probably too thin or too distorted, so Ta's lines may be off by 0.8 eV, which can be most of a shift, and others are less sure.", "r²SCAN": 0.31, "RPBE": 0.23, "PBEsol": 0.21}, {"member": "Cl", "note": "4f7/2 of surface Ta bonded to 5 N, and to Cl of the species; its own record has a doubt; its sort is unchecked against measurements. Here the slab is probably too thin or too distorted, so Ta's lines may be off by 0.8 eV, which can be most of a shift, and others are less sure.", "r²SCAN": 0.04, "RPBE": -0.03, "PBEsol": -0.04}], "agreement": {"margin": 0.1, "all methods": {"on_each_member's_sign": {"agree": 4, "disagree": 0, "too_close_to_tell": 1}, "on_each_pair's_order": {"agree": 9, "disagree": 0, "too_close_to_tell": 1}}, "RPBE against r²SCAN": {"on_each_member's_sign": {"agree": 4, "disagree": 0, "too_close_to_tell": 1}, "on_each_pair's_order": {"agree": 9, "disagree": 0, "too_close_to_tell": 1}, "mean_difference": -0.092, "mean_absolute_difference_as_percent_of_the_mean_size": 26.0, "mean_absolute_difference_in_changes_between_members_as_percent_of_their_mean_size": 5.5}, "PBEsol against r²SCAN": {"on_each_member's_sign": {"agree": 4, "disagree": 0, "too_close_to_tell": 1}, "on_each_pair's_order": {"agree": 9, "disagree": 0, "too_close_to_tell": 1}, "mean_difference": -0.12, "mean_absolute_difference_as_percent_of_the_mean_size": 33.9, "mean_absolute_difference_in_changes_between_members_as_percent_of_their_mean_size": 7.8}}}]}